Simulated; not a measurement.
{"formula": "NaGe3P3", "space_group": "Pmc2_1", "property": "relaxed structure and ground state", "method": {"name": "r²SCAN+D3", "program": "dft", "in_general": "The crystal is relaxed with density functional theory in a plane-wave PAW code, using r²SCAN+D3, with spin. That is r²SCAN, a meta-GGA functional, with the D3(BJ) correction for dispersion forces. DFT starts from a learned potential's guess (PET-MAD or PET-OMat) where that lies near the starting structure, and from the starting structure too where the guess goes far. A few collinear magnetic orders are tried wherever a moment survives, and the relaxation keeps the starting symmetry unless such an order lowers it. All this is at 0 K, for perfectly ordered crystals, without zero-point energy, spin–orbit coupling or a Hubbard U. D3 adds an attraction between pairs of atoms, whose strength goes by their elements and their numbers of neighbours. It is used with Becke–Johnson damping and without its three-body term. D4 has one, but its pair terms differ too, since they depend on charges and have other fitted numbers. In the binding between layers, chains or molecules, that difference outweighed the triples in about half of 38 crystals that we compared. For some elements the pairs' strength can change abruptly with the number of neighbours, which put steps of up to 75 meV per atom in the energies of their measured crystals as we scaled the cells. Such steps turned up with Cr, Mn, Fe, Co, Ni, Ge, Mo, Tc, Ru, Pd, In, Sn, W, Re, Tl and Pb, though seldom with some of them."}, "notes": ["The dispersion term of r²SCAN+D3 can change abruptly with an atom's number of neighbours. As we scaled measured crystals' cells, this put steps of up to 5 meV per atom in the energies of some with Ge. We didn't check this crystal or its elements' references for such a step. One could make its cell and energy wrong."], "values": {"volume_Å3_per_atom": 22.08, "density_g_per_cm3": 3.59, "formation_energy_eV_per_atom": -0.219, "band_gap_eV": 1.34, "least_direct_gap_eV": 1.67, "magnetic_order": "none"}, "structure": {"cell": {"a": 3.613, "b": 8.279, "c": 10.333}, "sites": [["Na", "2a", 0, 0.1346, 0], ["Ge", "2a", 0, 0.2044, 0.2827], ["Ge", "2a", 0, 0.5004, 0.8517], ["Ge", "2b", 0.5, 0.3131, 0.586], ["P", "2a", 0, 0.2661, 0.7225], ["P", "2b", 0.5, 0.1253, 0.4202], ["P", "2b", 0.5, 0.4328, 0.9904]], "relaxed_in": "r²SCAN+D3", "starting_structure": "a measured one from the Crystallography Open Database", "before_relaxation": {"space_group": "Pmc2_1", "cell": {"a": 3.628, "b": 8.407, "c": 10.332}, "sites": [["Na", "2a", 0, 0.13, 0], ["Ge", "2a", 0, 0.2058, 0.277], ["Ge", "2a", 0, 0.4969, 0.8549], ["Ge", "2b", 0.5, 0.3148, 0.588], ["P", "2a", 0, 0.2654, 0.7242], ["P", "2b", 0.5, 0.1288, 0.423], ["P", "2b", 0.5, 0.4323, 0.9948]]}}, "measured": ["Measured at 93 K: a = 3.628 Å, b = 8.407 Å and c = 10.332 Å (Feng et al., Dalton Transactions, 2011; COD 7017702). The relaxed volume is 1.9% smaller. In the measured cell, the relaxed fractional coordinates put every atom within 0.08 Å of its measured place."], "notes_on_the_results": {"notes": ["Relaxed NaGe₃P₃: space group Pmc2_1, 14 atoms in the primitive cell, 22.08 Å³ per atom, 3.59 g/cm³", "Neighbours: Na has 5 P (2 at 2.93, 2 at 3.06 and 1 at 3.07 Å) and 1 Ge at 2.98 Å. Ge1 has 2 P at 2.39 Å, 1 Ge at 2.55 Å and 1 Na at 2.98 Å. Ge2 has 3 P (1 at 2.36 and 2 at 2.37 Å) and 1 Ge at 2.55 Å [GeP₃, with angles of 99°]. Ge3 has 4 P (1 at 2.31 and 3 at 2.32 Å) [GeP₄ tetrahedron, angles 102 to 114°]. P1 has 3 Ge (2 at 2.32 and 1 at 2.36 Å) and 1 Na at 3.07 Å. P2 and P3 have 3 Ge at 2.31 to 2.39 Å and 2 Na at 2.93 to 3.06 Å. The shortest Na–Na distance is 3.61 Å.", "Formation energy: −0.219 eV per atom, from bcc Na (space group Im-3m), Ge (space group Fd-3m) and black P (space group Cmce; measured enthalpies usually start from red P or else from white P, which lies higher).", "Magnetism: no moments survive from a start with parallel spins.", "Band gap (r²SCAN+D3): 1.34 eV, indirect, from the zone-boundary point k = (0, 0.5, 0) to the zone-boundary point k = (0.5, 0, 0). The least direct gap is 1.67 eV, at a point near k = (0, 0, 0.44). Here k is in the reciprocal axes of the conventional cell."]}, "run_times": {"this_calculation": ["r²SCAN+D3 single point, 2 runs (14 atoms): 58 s (120 k-points) and 63 s (32 k-points, spin-polarised) on 4 vCPUs (Intel Xeon).", "r²SCAN+D3 relaxation (14 atoms, 32 k-points, 9 steps): 89 s on 4 vCPUs (Intel Xeon).", "r²SCAN+D3 single point with band energies (14 atoms, 40 k-points, bands at 68 k-points): 9 s on 16 vCPUs (AMD EPYC).", "r²SCAN+D3 single point with band energies, 2 runs (14 atoms, 40 k-points): 26 s (bands at 7 k-points) and 27 s (bands at 20 k-points) on 4 vCPUs (Intel Xeon).", "s-dftd3, D3 dispersion energies at several volumes (14 atoms): 1 s on 4 vCPUs (AMD EPYC).", "Together these used 20 vCPU-minutes."]}}